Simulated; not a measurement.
{"formula": "RuOsTe4", "space_group": "P2/m", "property": "effective masses", "method": {"name": "r²SCAN without spin–orbit coupling or phonons, as the bare bands' conductivity masses, averaged over each edge's carriers at 300 K", "program": "The DFT code and BoltzTraP2 26.3.1", "known_error": "We have no test on the edges of a gap that may lie between d levels, whose masses depend strongly on the functional."}, "notes": ["A carrier's mass is the harmonic mean over directions.", "The distance to the next band is the least at one k-point, among the states within 0.1 eV of the edge.", "Spin–orbit coupling on its heavy atoms can change the masses markedly.", "Coordinates of k are in the reciprocal axes of the conventional cell."], "caution": "Some of these results are doubtful; see the notes after them.", "structure": {"cell": {"a": 5.328, "b": 4.056, "c": 6.439, "beta": 89.97}, "sites": [["Ru", "1a", 0, 0, 0], ["Os", "1h", 0.5, 0.5, 0.5], ["Te", "2m", 0.2213, 0, 0.633], ["Te", "2n", 0.2792, 0.5, 0.1329]], "relaxed_in": "r²SCAN", "starting_structure": "a calculated one from the Open Quantum Materials Database"}, "values": {"electron_mass_mₑ": 0.77, "electron_masses_by_direction_mₑ": {"along [101]": 0.36, "along b": 1.1, "at 11° from [10−1]": 4.9}, "electron_density_of_states_mass_mₑ": 1.5, "effective_density_of_conduction_states_at_300_K_per_cm3": 4.5e+19, "conduction_bottom_at": "zone-boundary point k = (0, 0.5, 0.5)", "distance_to_the_next_conduction_band_eV": 0.15, "hole_mass_mₑ": 0.47, "hole_masses_by_direction_mₑ": {"at 22° from a": 0.34, "along b": 0.46, "at 18° from [10−1]": 0.77}, "hole_density_of_states_mass_mₑ": 0.74, "effective_density_of_valence_states_at_300_K_per_cm3": 1.6e+19, "valence_top_at": "near k = (0.36, 0, 0.06)", "distance_to_the_next_valence_band_eV": 0.56}, "ground_state": {"method": "r²SCAN", "program": "dft", "energy_above_hull_meV_per_atom": 0, "magnetic_order": "none"}, "notes_on_the_results": {"notes": ["HSE06 puts the conduction bottom near k = (0.01, 0, 0.32), so the electrons' masses may differ from these.", "The remaining notes are on the crystal's structure and ground state.", "Without spin–orbit coupling, a narrow gap in r²SCAN of a compound of Sb, Te, Hg or Tl can be too wide as well as too narrow."]}, "run_times": {"this_property": ["r²SCAN single point with band energies, 2 runs (6 atoms, 168 k-points): 9 s (bands at 1 k-point) and 19 s (bands at 109 k-points) on 4 vCPUs (Intel Xeon).", "r²SCAN single point with band energies, 4 runs (6 atoms, 168 k-points): from 6 s (bands at 282 k-points) to 7 s (bands at 320 k-points) on 16 vCPUs (AMD EPYC), summing to 26 s.", "BoltzTraP2, band interpolation and Boltzmann transport (6 atoms, 4 bands, 598 irreducible k-points): 9 s on 4 vCPUs (AMD EPYC).", "Together these used 9.4 vCPU-minutes."]}}